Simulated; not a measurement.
{"material": "amorphous B₀.₈Si₀.₂O₁.₆ on 4H-SiC", "family": "amorphous insulators on GaN and silicon carbide", "design": {"channel": "4H-SiC", "host": "B", "guest": "Si", "share": 0.2, "nitrogen": 0}, "what": "one cell of amorphous B₀.₈Si₀.₂O₁.₆", "formula": "B40O80Si10", "method": "Quenched from the melt with the learned potential PET-MAD, which also gave the vibrations, and relaxed with its cell in r²SCAN (our DFT code). The gap with vibrations is from one snapshot, so its difference from the gap at rest is noisy. A gap is at Γ. It passes over one filled level for every 20 anions, and up to as many empty ones that are spread over fewer than ten atoms. The optical permittivity is from r²SCAN in VASP.", "check_against_measurements": {"summary": "Barriers for holes were compared with 18 photoemission values from three groups, mostly of simple oxides on GaN. A change of insulator within one group's values was 0.63 eV off, against 1.03 eV for predicting no change, but among the metal oxides alone it was hardly better than predicting no change. Barriers for electrons failed the same check (1.6 eV off, no better than no change), and oxynitrides, the interface's own dipole and the other properties are unchecked.", "properties": {"barrier for holes": {"bar": "missed, with an error in a change of 0.63 eV, where 0.5 was allowed and predicting no change gives 1.03", "least_change_taken_as_resolved": "0.65 eV"}}, "failed": {"barrier for electrons": "an error in a change of 1.63 eV, against a bar of 0.50 and 1.60 for predicting no change"}}, "known_limit": "Against 12 measured cases on GaN and SiC, ten of this method's conduction edges were within about 0.8 eV, as often high as low. MgO's was about 3 eV too low, and that of an oxide of Al and Ti 1.5 eV too high. So a change in the barrier for electrons between insulators was no better than predicting none.", "caveats": ["By our own rule, a cell is partly crystallised if its cations' strongest Bragg peak is over half a perfect crystal's. Glassy ones have 0.15 to 0.4 of it, and some lie between.", "The hybrid's gaps of these glasses can miss those of real films by about 2 eV either way. Silica's is 9.9 eV against a measured 8.9 (Afanas'ev and Stesmans, 2000), and MgO's barriers on GaN are 2.3 eV for holes and 0.1 for electrons, against a measured 1.2 and 2.8 (Supardan and colleagues, 2019)."], "quench_ps": 13.8, "partly_crystallised": false, "density_g_cm3": 1.643, "optical_permittivity_zz": 1.965, "gap_ev": {"r2scan": 6.553, "hse06": 7.585, "dielectric_dependent_pbe0": 10.928, "dielectric_dependent_pbe0_with_vibrations": 10.44}, "cations": {"B": {"anions_around": 2.975, "median_bond_angstrom": 1.366}, "Si": {"anions_around": 4.0, "median_bond_angstrom": 1.617}}, "largest_force_left_ev_angstrom": 0.038, "structure_from_learned_potential": {"lattice_angstrom": [[12.538, 0.0, 0.0], [0.0, 12.538, 0.0], [0.0, 0.0, 12.538]], "sites_fractional": [["B", 0.7498, 0.1894, 0.1957], ["Si", 0.8378, 0.7226, 0.7873], ["B", 0.1641, 0.6841, 0.9014], ["O", 0.333, 0.9149, 0.9674], ["O", 0.3679, 0.0569, 0.5531], ["Si", 0.2444, 0.5599, 0.1349], ["B", 0.8271, 0.1908, 0.7109], ["O", 0.4022, 0.1479, 0.3963], ["B", 0.0762, 0.8676, 0.6165], ["O", 0.2209, 0.6881, 0.1396], ["O", 0.2319, 0.8592, 0.2089], ["B", 0.6156, 0.231, 0.0556], ["O", 0.3828, 0.7358, 0.9489], ["O", 0.6485, 0.4939, 0.0832], ["B", 0.5031, 0.3717, 0.2914], ["O", 0.9797, 0.3523, 0.1001], ["B", 0.2815, 0.0119, 0.969], ["O", 0.587, 0.3844, 0.222], ["O", 0.3007, 0.5311, 0.2475], ["O", 0.7066, 0.2275, 0.4808], ["O", 0.1339, 0.4957, 0.1244], ["O", 0.0943, 0.4281, 0.7535], ["Si", 0.0549, 0.438, 0.041], ["B", 0.7928, 0.7201, 0.4043], ["B", 0.156, 0.8925, 0.441], ["O", 0.1545, 0.9084, 0.5499], ["O", 0.0615, 0.9881, 0.0691], ["B", 0.4888, 0.8733, 0.4508], ["O", 0.5133, 0.9943, 0.067], ["Si", 0.4438, 0.1013, 0.0845], ["O", 0.4707, 0.9741, 0.4145], ["O", 0.7431, 0.2423, 0.6659], ["B", 0.2879, 0.3668, 0.5655], ["O", 0.1212, 0.1383, 0.643], ["O", 0.9123, 0.8265, 0.7846], ["O", 0.2004, 0.2515, 0.803], ["B", 0.6373, 0.4762, 0.1894], ["O", 0.2056, 0.7848, 0.9127], ["O", 0.1283, 0.3752, 0.9548], ["O", 0.4912, 0.8701, 0.2055], ["O", 0.2867, 0.2696, 0.6137], ["O", 0.9928, 0.2663, 0.8313], ["B", 0.9773, 0.5438, 0.4836], ["B", 0.0028, 0.8849, 0.8011], ["O", 0.8301, 0.1759, 0.8187], ["O", 0.3336, 0.0953, 0.0149], ["Si", 0.9927, 0.7605, 0.4521], ["B", 0.3637, 0.0276, 0.6569], ["B", 0.6472, 0.776, 0.7195], ["O", 0.7144, 0.7609, 0.8041], ["B", 0.523, 0.7898, 0.2712], ["B", 0.8439, 0.397, 0.4469], ["B", 0.3065, 0.8135, 0.9423], ["O", 0.4114, 0.1114, 0.2097], ["O", 0.7267, 0.7194, 0.3198], ["O", 0.4412, 0.2847, 0.2774], ["O", 0.0097, 0.6345, 0.4344], ["O", 0.3266, 0.5339, 0.039], ["O", 0.9162, 0.4741, 0.4264], ["O", 0.0556, 0.6798, 0.8944], ["B", 0.7646, 0.6849, 0.5951], ["O", 0.8094, 0.3358, 0.3631], ["O", 0.8772, 0.7894, 0.4028], ["B", 0.4132, 0.0571, 0.4544], ["B", 0.4858, 0.8723, 0.6598], ["O", 0.0766, 0.8986, 0.7207], ["O", 0.4154, 0.9435, 0.7018], ["O", 0.5453, 0.6439, 0.9475], ["B", 0.6241, 0.4242, 0.0018], ["B", 0.9139, 0.2083, 0.88], ["O", 0.3767, 0.3933, 0.508], ["B", 0.0867, 0.9802, 0.963], ["B", 0.983, 0.0805, 0.3958], ["O", 0.3073, 0.09, 0.7262], ["O", 0.2033, 0.4355, 0.5711], ["O", 0.682, 0.1672, 0.114], ["O", 0.1696, 0.0371, 0.2206], ["O", 0.0146, 0.5234, 0.584], ["Si", 0.0168, 0.1895, 0.5901], ["O", 0.2234, 0.594, 0.8924], ["Si", 0.9523, 0.2258, 0.1019], ["O", 0.9805, 0.5249, 0.9815], ["B", 0.0956, 0.0607, 0.144], ["B", 0.7494, 0.2824, 0.5645], ["O", 0.5528, 0.8273, 0.734], ["Si", 0.1051, 0.3299, 0.8377], ["Si", 0.2298, 0.1872, 0.6952], ["O", 0.916, 0.1843, 0.985], ["O", 0.8375, 0.6609, 0.6718], ["B", 0.247, 0.7529, 0.2242], ["O", 0.001, 0.7992, 0.5764], ["O", 0.2901, 0.7097, 0.3162], ["B", 0.4902, 0.7337, 0.9752], ["B", 0.507, 0.5487, 0.9105], ["O", 0.6559, 0.3208, 0.0089], ["B", 0.4209, 0.1794, 0.2939], ["O", 0.8056, 0.3753, 0.5479], ["B", 0.6554, 0.6527, 0.2718], ["O", 0.8559, 0.2059, 0.1841], ["O", 0.707, 0.1907, 0.297], ["O", 0.5114, 0.2027, 0.0409], ["O", 0.222, 0.951, 0.3778], ["B", 0.5125, 0.8916, 0.0996], ["O", 0.5141, 0.7953, 0.3796], ["O", 0.4056, 0.5387, 0.8686], ["B", 0.7414, 0.2512, 0.3791], ["O", 0.908, 0.1521, 0.6464], ["O", 0.488, 0.8445, 0.5555], ["O", 0.9586, 0.0114, 0.3319], ["O", 0.6741, 0.7416, 0.6187], ["O", 0.779, 0.6543, 0.4915], ["B", 0.3134, 0.6027, 0.3299], ["O", 0.0135, 0.935, 0.8968], ["O", 0.5389, 0.8119, 0.03], ["O", 0.0562, 0.1624, 0.1445], ["B", 0.3995, 0.4678, 0.4328], ["O", 0.1813, 0.022, 0.9274], ["O", 0.3469, 0.5642, 0.4255], ["B", 0.9728, 0.6125, 0.9178], ["O", 0.5642, 0.6962, 0.2306], ["O", 0.0291, 0.3166, 0.586], ["O", 0.0091, 0.1536, 0.4646], ["O", 0.4823, 0.4501, 0.3637], ["B", 0.2079, 0.9476, 0.2678], ["O", 0.6774, 0.5475, 0.2609], ["O", 0.5697, 0.4597, 0.9148], ["Si", 0.0859, 0.426, 0.625], ["B", 0.3205, 0.5614, 0.9321], ["O", 0.0901, 0.82, 0.3921], ["O", 0.8748, 0.6382, 0.8776]]}, "structure_after_r2scan": {"lattice_angstrom": [[12.95, -0.357, -0.243], [-0.357, 12.504, 0.04], [-0.243, 0.04, 12.459]], "sites_fractional": [["B", 0.7524, 0.1907, 0.1632], ["Si", 0.8337, 0.7199, 0.7857], ["B", 0.1525, 0.6865, 0.9052], ["O", 0.3239, 0.9205, 0.9796], ["O", 0.3719, 0.0558, 0.5652], ["Si", 0.2283, 0.5668, 0.1414], ["B", 0.8687, 0.1502, 0.6871], ["O", 0.3951, 0.1467, 0.4063], ["B", 0.073, 0.8693, 0.6311], ["O", 0.2091, 0.6948, 0.1473], ["O", 0.2209, 0.8652, 0.2213], ["B", 0.6085, 0.2446, 0.0418], ["O", 0.3674, 0.7434, 0.9552], ["O", 0.6214, 0.5057, 0.0814], ["B", 0.4894, 0.3849, 0.2945], ["O", 0.9863, 0.337, 0.0783], ["B", 0.2762, 0.0162, 0.9787], ["O", 0.5671, 0.3931, 0.2228], ["O", 0.2745, 0.5362, 0.2596], ["O", 0.7338, 0.1999, 0.4518], ["O", 0.1218, 0.4987, 0.115], ["O", 0.1117, 0.4022, 0.7322], ["Si", 0.055, 0.4318, 0.0234], ["B", 0.7811, 0.7287, 0.4027], ["B", 0.1517, 0.8958, 0.4589], ["O", 0.1552, 0.9036, 0.569], ["O", 0.073, 0.9801, 0.0807], ["B", 0.4848, 0.8772, 0.4596], ["O", 0.5049, 0.0059, 0.0788], ["Si", 0.4399, 0.1106, 0.0942], ["O", 0.4652, 0.9776, 0.4237], ["O", 0.7854, 0.1916, 0.6362], ["B", 0.313, 0.3693, 0.5703], ["O", 0.1598, 0.1461, 0.6404], ["O", 0.9095, 0.8255, 0.7873], ["O", 0.2255, 0.2504, 0.8143], ["B", 0.616, 0.4868, 0.1882], ["O", 0.1952, 0.7883, 0.9213], ["O", 0.1334, 0.3788, 0.9432], ["O", 0.4768, 0.8746, 0.212], ["O", 0.3255, 0.2826, 0.6355], ["O", 0.0215, 0.2383, 0.8217], ["B", 0.9834, 0.5425, 0.4808], ["B", 0.9999, 0.8827, 0.8108], ["O", 0.868, 0.133, 0.7954], ["O", 0.3298, 0.1013, 0.0251], ["Si", 0.9802, 0.7702, 0.4621], ["B", 0.3807, 0.0314, 0.6711], ["B", 0.6493, 0.7772, 0.7226], ["O", 0.7167, 0.7553, 0.8061], ["B", 0.5121, 0.7963, 0.2783], ["B", 0.8551, 0.3874, 0.4346], ["B", 0.2948, 0.8187, 0.9516], ["O", 0.4114, 0.1216, 0.2188], ["O", 0.7189, 0.7333, 0.3138], ["O", 0.4288, 0.2941, 0.2995], ["O", 0.0006, 0.6461, 0.4498], ["O", 0.3126, 0.5477, 0.0519], ["O", 0.9128, 0.48, 0.4223], ["O", 0.0475, 0.6791, 0.8897], ["B", 0.7516, 0.6901, 0.592], ["O", 0.8171, 0.3347, 0.344], ["O", 0.8691, 0.7947, 0.4088], ["B", 0.4104, 0.0567, 0.4649], ["B", 0.4949, 0.8774, 0.6698], ["O", 0.075, 0.8994, 0.7359], ["O", 0.4347, 0.9502, 0.7148], ["O", 0.5241, 0.659, 0.9482], ["B", 0.5994, 0.4396, 0.9949], ["B", 0.9434, 0.1754, 0.8645], ["O", 0.3955, 0.4081, 0.5139], ["B", 0.0883, 0.9768, 0.9727], ["B", 0.9843, 0.0768, 0.3891], ["O", 0.3334, 0.0956, 0.7412], ["O", 0.2209, 0.4171, 0.557], ["O", 0.6868, 0.1819, 0.0757], ["O", 0.1515, 0.0342, 0.2499], ["O", 0.0429, 0.5057, 0.5639], ["Si", 0.0549, 0.1693, 0.5753], ["O", 0.2079, 0.5981, 0.9012], ["Si", 0.9583, 0.2097, 0.0884], ["O", 0.9789, 0.51, 0.9588], ["B", 0.0927, 0.0551, 0.1584], ["B", 0.783, 0.2455, 0.5406], ["O", 0.5634, 0.8315, 0.741], ["Si", 0.1243, 0.3173, 0.8303], ["Si", 0.2628, 0.1937, 0.7069], ["O", 0.9381, 0.1562, 0.971], ["O", 0.8262, 0.6643, 0.6663], ["B", 0.2359, 0.7588, 0.2342], ["O", 0.9913, 0.8088, 0.5868], ["O", 0.2778, 0.7158, 0.3275], ["B", 0.473, 0.7454, 0.9798], ["B", 0.4829, 0.562, 0.9122], ["O", 0.6355, 0.3399, 0.9946], ["B", 0.4147, 0.1858, 0.3063], ["O", 0.8336, 0.3451, 0.5342], ["B", 0.6424, 0.6653, 0.2707], ["O", 0.8565, 0.1932, 0.1563], ["O", 0.7108, 0.1947, 0.263], ["O", 0.5064, 0.2134, 0.0498], ["O", 0.2249, 0.9444, 0.3974], ["B", 0.4997, 0.9012, 0.1076], ["O", 0.5073, 0.8007, 0.3875], ["O", 0.3807, 0.5466, 0.8792], ["B", 0.7547, 0.2421, 0.3519], ["O", 0.9513, 0.1215, 0.6291], ["O", 0.4874, 0.8479, 0.5651], ["O", 0.9142, 0.0463, 0.327], ["O", 0.6688, 0.7467, 0.6195], ["O", 0.7574, 0.6617, 0.487], ["B", 0.2999, 0.6092, 0.3398], ["O", 0.0115, 0.9297, 0.9091], ["O", 0.5232, 0.8253, 0.0354], ["O", 0.0535, 0.1541, 0.1511], ["B", 0.4014, 0.483, 0.4339], ["O", 0.1784, 0.0231, 0.9348], ["O", 0.3455, 0.5737, 0.4321], ["B", 0.9677, 0.6047, 0.9066], ["O", 0.5513, 0.7063, 0.2363], ["O", 0.0488, 0.2959, 0.5535], ["O", 0.0576, 0.1083, 0.4589], ["O", 0.4696, 0.4723, 0.3539], ["B", 0.1997, 0.9465, 0.2877], ["O", 0.6597, 0.5603, 0.2586], ["O", 0.5437, 0.4762, 0.9087], ["Si", 0.1058, 0.4051, 0.6027], ["B", 0.3029, 0.5707, 0.9433], ["O", 0.071, 0.841, 0.4035], ["O", 0.8713, 0.6297, 0.8701]]}, "run_times": ["r²SCAN and HSE06 on the channel's crystal in our DFT code (8 atoms): 8 s on 16 vCPUs (Intel Xeon).", "melt, quench and vibrations of the glass with PET-MAD, 6 runs (130 atoms): 3,027 to 3,882 s each on 4 vCPUs (AMD EPYC).", "r²SCAN relaxation of the glass in our DFT code, 6 runs (130 atoms): 197 to 810 s each on 16 vCPUs (AMD EPYC, Intel Xeon).", "levels of the glass in our DFT code, once with HSE06 and twice with dielectric-dependent PBE0, 6 runs (130 atoms): 247 to 446 s each on 16 vCPUs (AMD EPYC).", "melt and quench of the insulator on the channel with PET-MAD, 10 runs (297 atoms): 1,254 to 2,133 s each on 16 vCPUs (AMD EPYC, Intel Xeon).", "r²SCAN relaxation of the stack in our DFT code, 10 runs (393 atoms): 290 to 465 s each on 16 vCPUs (Intel Xeon)."]}